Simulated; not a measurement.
{"formula": "ZnGaAlSe4", "space_group": "I-4", "property": "lattice thermal conductivity", "of": {"temperature_K": 600}, "method": {"name": "the phonons' Boltzmann equation with three-phonon, four-phonon and isotope scattering, and wave-like tunnelling between branches, on forces from r²SCAN", "program": "The DFT code, phono3py 4.13 and FourPhonon 1.3, with our own scripts for the force constants", "known_error": "In our test of r²SCAN near 300 K on 44 crystals that are bonded in three dimensions, it lay typically 13% above single crystals' measured values and 50% above polycrystals', and one in ten was off by a factor of 2."}, "notes": ["Ga and Al are ordered here on sites with like surroundings, over which a real sample may mix them at random. The conductivity is the ordered model's. Scattering by disorder is left out, so the disordered alloy's may be several times lower, above all where it mixes unlike masses.", "The conductivity is a mean over directions, for the perfect lattice as it is at 0 K, whether or not that survives to this temperature.", "The force constants were fitted to the forces in 206 randomly displaced supercells, with Born charges found by perturbation theory with r²SCAN.", "The strongest bonds set the cubic forces' share, which says little of a loosely held atom.", "The carriers' medians are weighted by the heat that each mode carries, and that of the free path needn't be the product of the other two. These medians follow whichever modes still carry the heat, so more scattering can raise them.", "Branches are counted from the lowest at each wavevector.", "The phonons' mesh has 1,694 wavevectors, and a listed mode's share of the heat is that of all its equivalent wavevectors together. The modes nearest Γ also stand for the longer waves that the mesh misses, so their shares, and those of the lowest frequencies, depend on the mesh.", "Tunnelling between branches is in the conductivity, and is left out of the shares of the heat and of the medians.", "Wavevectors q are in the reciprocal axes of the conventional cell.", "The remaining notes are on the crystal's structure and ground state.", "The gap in r²SCAN is typically 20 to 30% too narrow, by our tests."], "structure": {"cell": {"a": 5.573, "c": 10.901}, "sites": [["Zn", "2a", 0, 0, 0], ["Ga", "2b", 0, 0, 0.5], ["Al", "2c", 0, 0.5, 0.25], ["Se", "8g", 0.2385, 0.2542, 0.6327]], "relaxed_in": "r²SCAN", "starting_structure": "a calculated one, made by putting other elements into a structure from the Materials Project or the Crystallography Open Database and relaxing it with the learned potential PET-OMat"}, "values": {"conductivity_W_per_m_K": 4.5, "conductivity_by_axis_W_per_m_K": {"a": 4.1, "b": 4.1, "c": 5.1}, "isotopically_pure_conductivity_W_per_m_K": 4.5, "conductivity_in_100_nm_grains_W_per_m_K": 2.7, "conductivity_by_axis_within_one_100_nm_grain_W_per_m_K": {"a": 2.5, "b": 2.5, "c": 3.0}, "frequency_below_which_heat_is_carried_in_100_nm_grains_cm-1": {"50%": 51, "90%": 89}, "percent_of_heat_by_the_lowest_three_branches_in_100_nm_grains": 84, "lattice_thermal_diffusivity_mm2_per_s": 2.7, "isochoric_heat_capacity_MJ_per_m3_K": 1.68, "heat_carriers": {"median_free_path_nm": 56, "median_speed_km_per_s": 2.3, "median_lifetime_ps": 21, "percent_of_heat_capacity_that_carries_half_the_heat": 1.0}, "frequency_below_which_heat_is_carried_cm-1": {"50%": 42, "90%": 72}, "percent_of_heat_by_frequency_cm-1": {"0 to 20": 15, "20 to 30": 18, "30 to 40": 15, "40 to 50": 16, "50 to 60": 17, "60 to 70": 8, "70 to 80": 3, "80 to 90": 2, "90 to 100": 2, "over 100": 4}, "percent_of_heat_by_branch": {"1": 35, "2": 30, "3": 25, "4": 2, "5": 2, "6": 1, "7 to 21": 5}, "modes_that_carry_the_most_heat": [{"branch": 3, "at": "q = (1/11, 0, 1/7)", "equivalent_wavevectors": 8, "frequency_cm-1": 30, "speed_km_per_s": 4.1, "lifetime_ps": 45, "percent_of_heat": 3.3}, {"branch": 3, "at": "q = (1/11, 0, 0)", "equivalent_wavevectors": 4, "frequency_cm-1": 20, "speed_km_per_s": 3.6, "lifetime_ps": 74, "percent_of_heat": 2.7}, {"branch": 1, "at": "q = (1/11, 0, 1/7)", "equivalent_wavevectors": 8, "frequency_cm-1": 13, "speed_km_per_s": 2.0, "lifetime_ps": 160, "percent_of_heat": 2.6}, {"branch": 2, "at": "q = (1/11, 0, 0)", "equivalent_wavevectors": 4, "frequency_cm-1": 15, "speed_km_per_s": 2.7, "lifetime_ps": 110, "percent_of_heat": 2.3}, {"branch": 3, "at": "q = (0, 0, 1/7)", "equivalent_wavevectors": 2, "frequency_cm-1": 17, "speed_km_per_s": 3.9, "lifetime_ps": 150, "percent_of_heat": 2.2}, {"branch": 1, "at": "q = (1/11, 0, 0)", "equivalent_wavevectors": 4, "frequency_cm-1": 14, "speed_km_per_s": 2.6, "lifetime_ps": 93, "percent_of_heat": 1.7}, {"branch": 2, "at": "q = (1/11, 0, 1/7)", "equivalent_wavevectors": 8, "frequency_cm-1": 21, "speed_km_per_s": 2.9, "lifetime_ps": 45, "percent_of_heat": 1.6}, {"branch": 2, "at": "q = (1/11, 1/11, 1/7)", "equivalent_wavevectors": 8, "frequency_cm-1": 20, "speed_km_per_s": 2.4, "lifetime_ps": 67, "percent_of_heat": 1.5}], "heat_capacity_weighted_anharmonic_linewidth_percent_of_frequency": 1.9, "cubic_forces_at_classical_thermal_displacements_percent_of_harmonic": 25, "four_phonon_percent_of_heat_carrying_phonons_scattering": 14, "tunnelling_percent_of_conductivity": 2}, "ground_state": {"method": "r²SCAN", "program": "dft", "energy_above_hull_meV_per_atom": 2, "magnetic_order": "none"}, "notes_on_the_results": {"notes": ["The conductivity would be 17% higher without four-phonon scattering, and 1% lower in the relaxation-time approximation.", "Our own correction for the longest sound waves, which phono3py's mesh samples poorly, gives 10% of the conductivity.", "The grains' walls are taken to scatter every phonon. The conductivity in grains includes 0.11 W/(m K) of tunnelling, which was calculated again with the walls' scattering added to the modes' widths. The values by axis within one grain include tunnelling.", "By the fitted force constants, the lowest optical mode at Γ is 84 cm⁻¹, moving the atoms mostly perpendicular to c, with 68% of its kinetic energy on Se and 23% on Zn; and the lowest mode of the waves that double the cell, at q = (1/2, 1/2, 0), is 53 cm⁻¹, with 61% of its kinetic energy on Se, 20% on Zn and 14% on Ga. A mode can be low because its atoms are heavy, so these shares needn't show which atom is held most loosely.", "A separate calculation of its harmonic spectrum, by frozen waves, found no imaginary mode at its own wavevectors."]}, "run_times": {"this_property": ["Drawing of randomly displaced supercells: 2 s on 4 vCPUs (AMD EPYC).", "r²SCAN single point, 40 runs: from 10 s (35 atoms, 12 k-points) to 21 s (35 atoms, 24 k-points) on 16 vCPUs (AMD EPYC), summing to 8.7 min.", "r²SCAN single point, 170 runs: from 14 s (21 atoms, 12 k-points) to 41 s (35 atoms, 9 k-points) on 4 vCPUs (AMD EPYC), summing to 79 min.", "r²SCAN DFPT permittivity and Born charges with their ground state (7 atoms, 5×5×5 k-mesh, further k-points of its own for the field's response): 24 s on 16 vCPUs (Intel Xeon).", "phono3py and FourPhonon, phonon Boltzmann transport with three-phonon scattering and randomly sampled four-phonon processes, after a fit of force constants to given forces (7 atoms, 1,694 three-phonon q-points): 5.6 min on 16 vCPUs (AMD EPYC).", "Together these used 9.2 vCPU-hours."]}}